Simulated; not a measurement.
{"formula": "In2AlSb3", "space_group": "I-4m2", "property": "Bader charges", "method": {"name": "r²SCAN+rVV10, with Bader's analysis of the density", "program": "our DFT code", "known_error": "In our tests on over 100 crystals, our DFT code's and VASP's mean charges of an element differed by 0.01 e in the median, and by about 0.3 e at most, in perchlorates, where our DFT code's match a calculation with all the electrons."}, "notes": ["Sites are numbered by element in the order of the structure's list, and are given only where an element's atoms differ by 0.05 e or more.", "A Bader charge is not an oxidation state: in a salt it's usually smaller, and in an alloy it also counts how the atoms share the space.", "Our own script averages the atoms' charges, and gives any maximum of the density on a bond between two like atoms of a non-metal or metalloid to those atoms.", "The values leave out spin–orbit coupling.", "The remaining notes are on the crystal's structure and ground state.", "Without spin–orbit coupling, a narrow gap in r²SCAN+rVV10 of a compound of Sb, Te, Hg or Tl can be too wide as well as too narrow.", "With spin–orbit coupling a gap in r²SCAN+rVV10 is usually too narrow, so it needn't be nearer the real one than the gap without."], "values": {"mean_charges_e": {"In": 0.53, "Al": 1.77, "Sb": -0.94}, "charges_of_unlike_sites_e": {"Sb1": -0.53, "Sb2": -1.14}, "mean_basin_volumes_Å3": {"In": 27.0, "Al": 10.9, "Sb": 43.7}}, "structure": {"cell": {"a": 4.519, "c": 19.214}, "sites": [["In", "4e", 0, 0, 0.3365], ["Al", "2a", 0, 0, 0], ["Sb", "2c", 0, 0.5, 0.25], ["Sb", "4f", 0, 0.5, 0.5762]], "relaxed_in": "r²SCAN+rVV10", "starting_structure": "a calculated one, made by putting other elements into a structure from the Materials Project or the Crystallography Open Database and relaxing it with the learned potential PET-OMat"}, "ground_state": {"method": "r²SCAN+rVV10", "program": "our DFT code", "energy_above_hull_meV_per_atom": 8, "magnetic_order": "none"}, "run_times": {"this_property": ["Our DFT code, r²SCAN+rVV10 single point with Bader charges (6 atoms, 243 k-points): 29 s on 4 vCPUs (Intel Xeon)."]}}